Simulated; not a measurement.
{"formula": "K4O(NO2)2", "space_group": "Ccce", "property": "band gap", "method": {"name": "HSE06, without phonons or spin–orbit coupling, but for the values that name the coupling", "program": "dft", "known_error": "In our tests on 150 semiconductors to which it gave 1 to 4 eV, HSE06 missed the measured gap by 0.3 eV on average, and was up to about 1 eV too narrow in ionic ones."}, "notes": ["The change that spin–orbit coupling makes to the gap is from HSE06 made self-consistent with it."], "caution": "The crystal's structure or ground state is in some doubt; see the notes after the results.", "values": {"band_gap_eV": 1.48, "gap_type": "direct", "valence_top_at": "Γ", "conduction_bottom_at": "Γ", "least_direct_gap_eV": 1.48, "band_gap_with_spin_orbit_eV": 1.48, "least_direct_gap_with_spin_orbit_eV": 1.48}, "structure": {"origin_choice": 2, "cell": {"a": 7.29, "b": 15.813, "c": 7.215}, "sites": [["K", "8c", 0.25, 0.75, 0], ["K", "8f", 0, 0.0859, 0.25], ["N", "8f", 0, 0.6298, 0.25], ["O", "4a", 0, 0.25, 0.25], ["O", "16i", 0.1046, 0.0874, 0.6469]], "relaxed_in": "r²SCAN", "starting_structure": "a calculated one from the Materials Project"}, "ground_state": {"method": "r²SCAN", "program": "dft", "energy_above_hull_meV_per_atom": 42, "band_gap_eV": 0.21, "magnetic_order": "none"}, "notes_on_the_results": {"notes": ["The remaining notes are on the crystal's structure and ground state.", "Learned potentials relaxed some other structures of this formula and put them higher, and DFT didn't calculate them, so one may still be lower."]}, "run_times": {"this_property": ["HSE06 single point with band energies, 2 runs (22 atoms): 46 s (3×3×3 k-mesh, bands at 6 k-points) and 48 s (36 k-points, bands at 4 k-points) on 16 vCPUs (Intel Xeon).", "r²SCAN+SOC single point with band energies (22 atoms, 36 k-points, with a search for the band edges over many further k-points): 34 s on 16 vCPUs (Intel Xeon).", "HSE06+SOC single point (22 atoms, 3×3×3 k-mesh): 3.8 min on 16 vCPUs (Intel Xeon).", "Together these used 94 vCPU-minutes."]}}